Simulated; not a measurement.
{"formula": "Ni2Au3Zn4", "space_group": "C2/m", "property": "relaxed structure and formation energy", "method": {"name": "r²SCAN", "program": "our DFT code", "known_error": "On alloys and other crystals with few anions or none in our tests, it missed measured formation enthalpies by 0.05 eV per atom and volumes by 1.5% on average. Its competing phases and elements may have used any of our builds. Put on one zero, their energies agreed within 0.13 meV per atom in nine of ten, but about one magnetic run in fifty ended in another state."}, "notes": ["A learned potential took the relaxation's first steps, and DFT finished it. No distortion of lower symmetry was looked for, except any that an order of spins or orbitals brings, so the crystal may be unstable against one.", "The values with spin–orbit coupling rest on a further run, with no atom moved. All the others leave it out. In our tests on six compounds, our DFT code and VASP differed by 0.01 eV per atom on average in the coupling's effect on the formation energy.", "The hull is built from a list of measured and predicted phases of these elements, in the same method. Most of those were relaxed by a learned potential and then loosely by DFT, which in a few left the potential's cell as it was.", "In our tests the cohesive energies of 22 transition metals missed by 0.4 eV per atom on average, and a compound carries its elements' errors in proportion.", "The states at the Fermi level are averaged over about 0.1 eV.", "A label such as Au1 counts that element's sites, in the structure's order.", "The formation energy is relative to ferromagnetic fcc Ni, fcc Au and hcp Zn.", "Our list of phases has no other structure of this formula, so none was compared."], "values": {"formation_energy_eV_per_atom": -0.18, "energy_above_hull_meV_per_atom": 43, "cohesive_energy_eV_per_atom": 3.01, "band_gap_eV": 0.0, "states_at_fermi_level_per_eV_per_atom": 0.32, "unenhanced_sommerfeld_coefficient_mJ_per_K2_per_mol_of_atoms": 0.75, "density_g_per_cm3": 12.65, "volume_Å3_per_atom": 14.14, "magnetic_order": "none", "formation_energy_with_spin_orbit_eV_per_atom": -0.195, "band_gap_with_spin_orbit_eV": 0.0, "states_at_fermi_level_with_spin_orbit_per_eV_per_atom": 0.32, "dimensions_of_bonding": 3, "is_polar": false, "nearest_neighbours_Å": {"Au–Zn": 2.59, "Ni–Zn": 2.6}, "neighbours": {"Ni": "7 Zn at 2.60 to 2.76 Å and 5 Au (2 at 2.71, 2 at 2.73 and 1 at 3.03 Å) [cuboctahedron]", "Au1": "8 Zn (4 at 2.65, 2 at 2.68 and 2 at 2.69 Å) and 4 Ni at 2.71 Å [cuboctahedron]", "Au2": "6 Zn at 2.59 to 2.91 Å, 3 Ni (2 at 2.73 and 1 at 3.03 Å) and 3 Au at 2.82 Å [cuboctahedron]", "Zn1": "6 Au at 2.61 to 2.91 Å, 3 Ni (2 at 2.65 and 1 at 2.76 Å) and 3 Zn (2 at 2.78 and 1 at 2.86 Å) [cuboctahedron]", "Zn2": "4 Au (1 at 2.59, 2 at 2.65 and 1 at 2.69 Å), 4 Ni (1 at 2.60, 2 at 2.64 and 1 at 2.67 Å) and 4 Zn (2 at 2.73 and 2 at 2.78 Å) [cuboctahedron]"}, "shortest_distances_of_other_pairs_Å": {"Ni–Ni": 3.82}, "lowest_mixture_of_other_formulas": [{"formula": "Au5Zn3", "space_group": "Ibam", "share_of_atoms": 0.444, "formation_energy_eV_per_atom": -0.192, "structure_is_from": "the Materials Project"}, {"formula": "NiZn", "space_group": "P4/mmm", "share_of_atoms": 0.444, "formation_energy_eV_per_atom": -0.254, "structure_is_from": "the Materials Project"}, {"formula": "AuZn", "space_group": "P2_13", "share_of_atoms": 0.111, "formation_energy_eV_per_atom": -0.232, "structure_is_by_analogy": true}], "energy_above_that_mixture_meV_per_atom": 43}, "structure": {"cell": {"a": 8.315, "b": 3.845, "c": 8.22, "beta": 104.39}, "sites": [["Ni", "4i", 0.336, 0, 0.7913], ["Au", "2a", 0, 0, 0], ["Au", "4i", 0.329, 0, 0.4211], ["Zn", "4i", 0.0055, 0, 0.3273], ["Zn", "4i", 0.3329, 0, 0.1066]], "relaxed_in": "r²SCAN", "before_relaxation": {"source": "a calculated one from the Alexandria database", "space_group": "C2/m", "cell": {"a": 8.472, "b": 3.873, "c": 8.375, "beta": 104.83}, "sites": [["Ni", "4i", 0.3354, 0, 0.7917], ["Au", "2a", 0, 0, 0], ["Au", "4i", 0.3291, 0, 0.4217], ["Zn", "4i", 0.0062, 0, 0.3276], ["Zn", "4i", 0.3329, 0, 0.1074]]}}, "notes_on_the_results": {"notes": ["The AuZn in the mixture lies 10 meV per atom below a measured form, which is in space group Pm-3m (COD 1510322).", "No lower state came from starting with parallel or opposed spins."]}, "run_times": {"relaxation_and_ground_state": ["The learned potential PET-OMat, first guess at the structure, which DFT may not use (9 atoms): 8 s on 4 vCPUs (AMD EPYC).", "Our DFT code, r²SCAN single point, 3 runs (9 atoms): from 11 s (288 k-points, light settings) to 16 s (72 k-points, spin-polarised) on 4 vCPUs (AMD EPYC), summing to 41 s.", "Our DFT code, r²SCAN single point, 9 runs: from 8 s (9 atoms, 288 k-points, spin-polarised, light settings) to 27 s (18 atoms, 144 k-points, spin-polarised, light settings) on 16 vCPUs (AMD EPYC), summing to 2.4 min.", "Our DFT code, r²SCAN relaxation, 2 runs (9 atoms): 13 s (300 k-points, 7 steps) and 24 s (768 k-points, 5 steps) on 16 vCPUs (AMD EPYC).", "Our DFT code, r²SCAN single point with band energies (9 atoms, 320 k-points, bands at 432 k-points): 18 s on 16 vCPUs (AMD EPYC).", "Our DFT code, r²SCAN single point with density of states (9 atoms, 192 k-points, 1,536-point k-mesh for the density of states): 11 s on 16 vCPUs (AMD EPYC).", "Our DFT code, r²SCAN+SOC single point with density of states (9 atoms, 192 k-points, 1,536-point k-mesh for the density of states): 46 s on 16 vCPUs (AMD EPYC).", "Together these used 71 vCPU-minutes."]}}